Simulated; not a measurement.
{"formula": "AlUTiO6", "space_group": "P-31c", "property": "magnetic ordering temperature, exchange couplings and magnons", "method": {"name": "r²SCAN+U (U = 1 eV on uranium and 1.4 eV on Ti) fit to collinear orders' energies, with a classical Monte Carlo", "program": "The DFT code and UppASD 6.0.2", "known_error": "Our tests had too few crystals with such spins to give its error."}, "notes": ["The couplings are from the energies of collinear orders, with the relaxed crystal held. 11 runs were made, in cells of up to 36 atoms. The k-meshes have 24 to 48 points.", "The Curie–Weiss temperature is much rougher than an ordering temperature, and can have the wrong sign where couplings compete.", "With the same couplings, quantum spins S would have mean-field and Curie–Weiss temperatures (S + 1)/S times as large as these classical ones.", "With a U the couplings and magnons may still be too strong. Classical spins order too low, which can hide that in the temperature.", "The remaining notes are on the crystal's structure and ground state.", "The ground state's moments on uranium are the spins alone, without the orbital moments that spin–orbit coupling brings. The real moments on uranium, and their order, may be quite different, or they may vanish.", "In our tests on UO₂, CeO₂ and CeF₃, the gap in r²SCAN+U was about 1 to 3 eV too narrow (against the measured gaps in Chen and Kaltsoyannis, J. Phys. Chem. C 126, 11426, 2022; Lukens et al., Chemical Science, 2023; and Itoh et al., Journal of Luminescence, 2009).", "With spin–orbit coupling a gap in r²SCAN+U is usually too narrow, so it needn't be nearer the real one than the gap without.", "r²SCAN+U can choose the wrong magnetic order, or give one to a crystal that really has none."], "structure": {"cell": {"a": 4.978, "c": 9.406}, "sites": [["Al", "2c", "1/3", "2/3", 0.25], ["U", "2b", 0, 0, 0], ["Ti", "2d", "2/3", "1/3", 0.25], ["O", "12i", 0.0081, 0.356, 0.1378]], "relaxed_in": "r²SCAN+U (U = 1 eV on uranium and 1.4 eV on Ti)", "starting_structure": "a calculated one from the Alexandria database"}, "values": {"neel_temperature_K": null}, "ground_state": {"method": "r²SCAN+U", "program": "dft", "energy_above_hull_meV_per_atom": 5, "magnetic_order": "antiferromagnetic"}, "notes_on_the_results": {"notes": ["Because of the f moments of U, none of the figures below is given as a value.", "They are fitted to E = −Σ J e·e over pairs of unit vectors, so a positive J favours parallel spins. There are 4 couplings, out to 9.4 Å, which take in those of longer bonds. The fit has no separate term for 2 bonds within that reach, the shortest at 6.85 Å, so their couplings are either missing or taken in by others. The fit misses the energies by 0.00 meV per spin, where those energies span 1.1 meV per spin. The spins are U 1.0 μB, by the orders' net moments. Spin–orbit coupling is left out, and the functional describes the f moments of U badly, so what follows may be far from the truth.", "The chief couplings in meV, each with the first atom's number of such neighbours and how their spins lie: U–U −0.02 (2 at 4.70 Å, opposed), +0.05 (6 at 4.98 Å, parallel), −0.18 (6 at 6.85 Å, opposed), 0.00 (2 at 9.41 Å, parallel).", "All of one atom's couplings add up to: U +1.40 meV. In such a sum each counts as positive where it favours this order. In the model, parallel spins lie 1.1 meV per spin above this order, with the structure held.", "In the model this order is stable against every small turn, so no spiral, canting or other order lies lower.", "In a classical Monte Carlo (UppASD) it orders at 4.5 K, against 5.4 K in mean field. The Curie–Weiss temperature is −3.3 K for these classical spins.", "Magnons, by UppASD's linear spin-wave theory without anisotropy: their band is 3.1 meV wide, and long waves travel at 1.6 km/s in the fastest direction and 1.3 in the slowest."]}, "run_times": {"this_property": ["r²SCAN+U single point, 2 runs (18 atoms, 48 k-points, spin-polarised): 22 to 24 s each on 4 vCPUs (Intel Xeon).", "r²SCAN+U single point, 9 runs (36 atoms, spin-polarised): from 21 s (24 k-points) to 40 s (48 k-points) on 16 vCPUs (Intel Xeon), summing to 4.5 min.", "UppASD, classical Heisenberg Monte Carlo temperature scan with the model's ground state and spin waves (2 spins and 16 couplings per cell, supercells of some thousands of spins): 24 s on 16 vCPUs (AMD EPYC).", "Together these used 81 vCPU-minutes."]}}